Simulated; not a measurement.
{"formula": "SbPO4", "space_group": "P2_1/m", "property": "doping limits", "method": {"name": "r²SCAN+rVV10 supercells of the charged native defects, at one k-point, corrected for their size, and set against HSE06's band edges", "program": "VASP 6.6.1, with our DFT code for the band edges and the permittivity, and pydefect 0.10.1 for the correction", "known_error": "Where two crystals' limits differed by 0.75 eV or more, the one with the lower value had reached the higher measured carrier density in 26 of 26 p-type pairs, mostly against three oxides, and 36 of 47 n-type ones, and in wide gaps the limits can be too hopeful by 0.7 eV or more."}, "notes": ["The limits are from vacancies of Sb, P and O; the vacancy of a whole PO₄ ion; interstitial Sb, P and O; the antisites O on Sb, O on P, Sb on O, P on O, P on Sb and Sb on P. Net charges are in brackets, with any spin. With its electrons paired, each is taken at its usual charges, or, if it has none, at growing charges of both signs, up to one that is too great for it, and beyond 4 only as far as its ions' full charges lead. Unpaired electrons are tried where one of those states has a level for them. A listed state needn't be the defect's stable one anywhere in the gap, and at a high charge may include carriers that the host traps beside it. No molecular ion was calculated as an interstitial. The supercell has 48 atoms, and its images lie 9.5 Å apart. There, at one mean-value k-point, away from Γ, VASP relaxed 130 defect structures with PBEsol, and then, with r²SCAN+rVV10, each defect's best at each charge that it held. A relaxation stops, often at its first step in the second functional, once it is predicted to gain under 4 meV more in the first or 8 meV in the second, and that gain is counted. One that runs out of steps may have up to 50 meV left. The size correction (after Kumagai and Oba) uses a static permittivity of 6 to 33 by axis.", "A limit is the Fermi level at which the first of these native defects costs nothing, and says nothing of whether a dopant dissolves or is shallow.", "The remaining notes are on the crystal's structure and ground state.", "The gap in r²SCAN+rVV10 is typically 20 to 30% too narrow, by our tests."], "values": {"host_band_gap_eV": 5.46, "p_type_limit_above_valence_band_eV": null, "n_type_limit_below_conduction_band_eV": null, "growth_for_these_limits": "the best for each doping"}, "structure": {"cell": {"a": 4.728, "b": 6.761, "c": 5.069, "beta": 94.91}, "sites": [["Sb", "2e", 0.2044, 0.25, 0.1733], ["P", "2e", 0.7227, 0.25, 0.6083], ["O", "2e", 0.3948, 0.25, 0.5523], ["O", "2e", 0.8277, 0.25, 0.3251], ["O", "4f", 0.1758, 0.5698, 0.2301]], "relaxed_in": "r²SCAN+rVV10", "starting_structure": "a calculated one from the Materials Project"}, "ground_state": {"method": "r²SCAN+rVV10", "program": "our DFT code", "energy_above_hull_meV_per_atom": 0, "magnetic_order": "none"}, "notes_on_the_results": {"notes": ["Aligned by the mean electrostatic potential, HSE06's valence-band top lies 0.52 eV below r²SCAN+rVV10's, and its conduction-band bottom 0.38 eV above r²SCAN+rVV10's, whose gap is 4.56 eV with the supercell's settings. These values leave out spin–orbit coupling, which narrows the ground state's gap by 0.03 eV. HSE06 can make a gap this wide too narrow, and both limits too hopeful. In our tests the limits were up to 0.7 eV too hopeful in main-group oxides and nitrides, and the gaps fell shortest in salts, while those of titanates and a tantalate were about right. The chemical potentials are bounded by the crystal's competing phases, calculated in our DFT code with r²SCAN+rVV10 at 0 K, and by O₂ at 1000 K and 1 bar, with free energies from CODATA and the NIST-JANAF tables. Any lower form of its own formula is ignored.", "p-type limit: not settled, since the whole cell rearranged around one form of Sb on O (5+), which might pin first. The structures that did settle put it at 0.78 eV or more, counted from the valence-band top into the gap. With the Fermi level at that value, the O vacancy (2+) costs nothing. This is with chemical potentials, counted from the elements at 0 K, of −2.33 eV for Sb, −4.02 eV for P and −1.51 eV for O, in equilibrium with solid SbP₂O₇ from the Materials Project and solid SbO(PO₄) from the Materials Project.", "In that growth, with the Fermi level at the valence-band top, the formation energies, in the order in which the donors would pin it, are −1.57 eV for the O vacancy (2+), −1.34 eV for the PO₄ vacancy (3+), −1.02 eV for interstitial Sb (3+), −1.64 eV for interstitial Sb (5+), −1.26 eV for interstitial Sb (4+, spin 1/2), −0.75 eV for Sb on O (5+), −0.42 eV for interstitial P (5+), 0.42 eV for Sb on O (4+, spin 1/2), 0.68 eV for P on O (5+), 0.64 eV for the PO₄ vacancy (2+, spin 1/2), 1.64 eV for Sb on O (3+), 2.24 eV for P on O (4+, spin 1/2), 2.70 eV for P on O (3+), 3.20 eV for Sb on O (2+, spin 1/2), 1.67 eV for the O vacancy (+, spin 1/2), 4.62 eV for P on O (2+, spin 1/2), 4.72 eV for Sb on O (+), 5.57 eV for P on O (+) and 9.16 eV for O on P (+). For interstitial Sb (2+), interstitial P (4+), O on Sb (+), O on Sb (3+), a lower form of O on P (+), O on P (3+), O on P (2+), a lower form of Sb on O (3+), a lower form of P on O (3+), a lower form of P on O (5+), P on O (7+), a lower form of P on O (4+, spin 1/2) and P on Sb (2+) there is only a rough estimate from PBEsol, by which each would pin the Fermi level later. Around the O vacancy (2+), one P atom nearby moves 1.1 Å away from the site, and then has 4 O at 1.50 to 1.65 Å.", "n-type limit: not settled, since the whole cell rearranged around O on Sb (5−), which might pin first. The structures that did settle put it at 1.27 eV or more, counted from the conduction-band bottom into the gap. With the Fermi level at that value, the Sb vacancy (3−) costs nothing. This is with chemical potentials, counted from the elements at 0 K, of 0.00 eV for Sb, −0.13 eV for P and −3.07 eV for O, in equilibrium with elemental Sb and solid Sb₂P₄O₁₃ (structure by analogy).", "In that growth, with the Fermi level at the conduction-band bottom, the formation energies, in the order in which the acceptors would pin it, are −3.82 eV for the Sb vacancy (3−), −1.86 eV for interstitial O (2−), −4.14 eV for the P vacancy (5−), −1.72 eV for P on O (3−), −0.93 eV for P on O (2−, spin 1/2), −0.21 eV for P on O (−), −0.23 eV for the Sb vacancy (2−, spin 1/2), 1.51 eV for interstitial O (−, spin 1/2), 1.54 eV for Sb on O (−), 3.32 eV for O on Sb (2−, spin 1/2), 8.03 eV for O on P (2−, spin 1/2), 7.07 eV for O on Sb (−) and 12.43 eV for O on P (−). For the P vacancy (4−), O on Sb (3−), a lower form of O on P (−), O on P (3−), O on P (5−), O on P (7−), a lower form of Sb on O (−), Sb on O (3−), Sb on P (2−), a lower form of P on O (−) and P on O (4−) there is only a rough estimate from PBEsol, by which each would pin the Fermi level later. Around the Sb vacancy (3−), its 4 nearest O (at first 2.00 to 2.19 Å away) move by 0.1 to 0.6 Å outwards.", "The PO₄ vacancy (4+) is left out, since it doesn't hold that charge here, and takes electrons from the valence band or from distant atoms. The P vacancy (6−) is left out, since it doesn't hold that charge here, and gives electrons to the conduction band or to distant atoms. Whether a defect holds a charge was tested only in PBEsol or r²SCAN, so a state that is left out might be held with the Fermi level between r²SCAN's band edge and HSE06's."]}, "run_times": {"this_property": ["Our DFT code, r²SCAN single point, 2 runs (12 atoms): 7 s (60 k-points) and 16 s (240 k-points) on 4 vCPUs (AMD EPYC).", "Our DFT code, r²SCAN single point with band energies (12 atoms, 60 k-points, bands at 128 k-points): 8 s on 16 vCPUs (AMD EPYC).", "Our DFT code, r²SCAN single point with band energies, 2 runs (12 atoms): 8 s (108 k-points, bands at 4 k-points) and 10 s (60 k-points, bands at 29 k-points) on 4 vCPUs (AMD EPYC).", "Our DFT code, HSE06 single point with band energies (12 atoms, 45 k-points, bands at 6 k-points): 54 s on 16 vCPUs (AMD EPYC).", "Our DFT code, r²SCAN DFPT Γ-point phonons, permittivity and Born charges with their ground state (12 atoms, 60 k-points, further k-points of its own for the field's response): 22 s on 16 vCPUs (AMD EPYC).", "pydefect, finite-size charge corrections, 164 runs: 1 to 4 s each on 4 vCPUs, summing to 5.7 min.", "Our DFT code, r²SCAN DFPT permittivity and Born charges with their ground state (12 atoms, 60 k-points, further k-points of its own for the field's response): 14 s on 16 vCPUs (AMD EPYC).", "Our DFT code, RPA@r²SCAN dielectric matrix at one q-point with its ground state (12 atoms, 4 k-points, 673 empty bands, 150 eV screening cutoff): 13 s on 16 vCPUs (AMD EPYC).", "Our DFT code, DD-RSH-CAM single point (12 atoms, 45 k-points): 33 s on 16 vCPUs (AMD EPYC).", "Our DFT code, DD-RSH-CAM's screened stand-in single point with band energies (12 atoms, 45 k-points, bands at 6 k-points): 67 s on 16 vCPUs (AMD EPYC).", "Its runs, timed or not, include those on the perfect crystal, and any on an element, but not those behind its hull of competing phases."]}}